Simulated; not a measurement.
{"formula": "Ce2Rh3Ge5", "space_group": "Ibam", "property": "Bader charges", "method": {"name": "r²SCAN, with Bader's analysis of the density", "program": "our DFT code", "known_error": "In our tests on over 100 crystals, our DFT code's and VASP's mean charges of an element differed by 0.01 e in the median, and by about 0.3 e at most, in perchlorates, where our DFT code's match a calculation with all the electrons."}, "notes": ["Sites are numbered by element in the order of the structure's list, and are given only where an element's atoms differ by 0.05 e or more.", "A Bader charge is not an oxidation state: in a salt it's usually smaller, and in an alloy it also counts how the atoms share the space.", "Our own script averages the atoms' charges, and gives any maximum of the density on a bond between two like atoms of a non-metal or metalloid to those atoms.", "The remaining notes are on the crystal's structure and ground state.", "r²SCAN leaves the 4f electron of trivalent Ce at the Fermi level, which can make an insulator a metal. A partly filled 4f shell has several states in r²SCAN, and a calculation can end in one that is up to 0.1 eV per atom above the lowest.", "r²SCAN can give a metal moments that are too large, or that the real one lacks, and can choose the wrong order."], "caution": "Some of these results are doubtful; see the notes after them.", "values": {"mean_charges_e": null}, "structure": {"cell": {"a": 10.117, "b": 12.013, "c": 6.058}, "sites": [["Ce", "8j", 0.231, 0.3671, 0], ["Rh", "4a", 0, 0, 0.25], ["Rh", "8j", 0.1077, 0.6409, 0], ["Ge", "4b", 0.5, 0, 0.25], ["Ge", "8g", 0, 0.2235, 0.25], ["Ge", "8j", 0.158, 0.1002, 0]], "relaxed_in": "r²SCAN", "starting_structure": "a calculated one from the Materials Project"}, "ground_state": {"method": "r²SCAN", "program": "our DFT code", "energy_above_hull_meV_per_atom": 0, "magnetic_order": "ferrimagnetic", "kind_of_order_is_decided_in_this_method": false}, "notes_on_the_results": {"notes": ["A run for this analysis departs from the ground state's: a moment differs by 0.36 μB. So one of the two isn't converged, or they are in different states. For that reason its figures, which follow, don't count as the crystal's values.", "Bader charges, in e, as each element's mean: Ce +1.54, Rh −0.81 and Ge −0.13.", "Where an element's atoms differ, their charges by site are: Rh1 −0.63, Rh2 −0.90, Ge1 −0.07, Ge2 −0.13 and Ge3 −0.17.", "The atoms' regions have mean volumes, in Å³, of: Ce 20.1, Rh 19.3 and Ge 17.2.", "The remaining notes are on the crystal's structure and ground state.", "The magnetic order is undecided, since the lowest states are too close to rank with confidence."]}, "run_times": {"this_property": ["Our DFT code, r²SCAN single point with Bader charges (20 atoms, 256 k-points, spin-polarised): 8.4 min on 16 vCPUs (AMD EPYC)."]}}